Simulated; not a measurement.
{"material": "amorphous Si₉₄Zr₆ oxynitride with 28% N", "nominal_atomic_percent": {"N": 17.83, "O": 45.86, "Si": 34.13, "Zr": 2.18}, "how_its_cells_were_made": "The learned potential PET-MAD-S 1.6 cooled 6 melts of about 101 atoms (starting temperature 3700 to 4300 K) at 82 to 95 K/ps, with its pressure corrected to DFT's, to 45% of their starting temperature, and then to 300 K in a few ps. VASP, in r²SCAN+rVV10 without spin, then relaxed each glass's atoms and volume at 0 K. Springs kept the hot anions from pairing. So fast a quench leaves more disorder than a real glass has, and the composition may really crystallise or unmix.", "cell": "Number 2 of 6. One cell's values scatter about the glass's.", "atoms_in_the_cell": {"N": 18, "O": 45, "Si": 34, "Zr": 2}, "structure": {"method": "A learned potential's quench, last relaxed in r²SCAN+rVV10 by our DFT code.", "cubic_cell_side_angstrom": 10.978, "positions_angstrom": {"N": [[2.23, 8.2, 2.88], [7.17, 8.58, 9.62], [6.57, 9.18, 4.73], [0.23, 4.07, 10.9], [0.4, 6.75, 1.06], [0.08, 9.12, 4.3], [10.54, 6.97, 6.2], [9.66, 2.19, 4.07], [9.29, 4.43, 1.95], [1.58, 0.04, 3.11], [1.62, 3.54, 8.5], [7.44, 3.6, 5.2], [10.47, 1.66, 1.45], [8.88, 10.54, 5.23], [0.5, 0.4, 5.81], [5.73, 1.78, 0.4], [1.88, 2.9, 1.93], [6.35, 0.68, 4.92]], "O": [[0.31, 9.83, 1.13], [3.79, 4.91, 8.38], [5.77, 6.29, 9.52], [5.88, 2.44, 3.09], [3.7, 4.16, 3.55], [5.93, 4.85, 7.17], [9.25, 10.38, 2.61], [8.75, 8.56, 7.67], [4.34, 7.63, 4.83], [7.05, 6.72, 0.87], [6.5, 6.24, 4.97], [5.73, 3.72, 9.55], [6.35, 10.9, 2.31], [9.1, 10.63, 0.01], [9.27, 1.96, 6.48], [6.86, 4.17, 0.83], [8.03, 1.94, 1.86], [1.91, 0.81, 8.07], [10.47, 5.24, 8.23], [10.9, 8.08, 9.62], [4.34, 9.88, 3.44], [2.89, 9.78, 1.1], [2.03, 6.0, 6.99], [0.42, 6.39, 3.71], [10.11, 4.35, 5.69], [4.23, 4.06, 0.86], [9.13, 5.78, 10.87], [4.99, 2.93, 5.51], [2.67, 3.7, 6.03], [2.48, 5.64, 2.0], [1.34, 6.07, 9.57], [3.57, 1.94, 9.83], [6.11, 7.8, 6.99], [4.92, 8.09, 0.23], [10.39, 10.8, 8.37], [6.91, 10.23, 7.31], [1.3, 9.28, 7.43], [1.14, 1.64, 10.41], [3.56, 1.06, 1.49], [2.45, 8.17, 10.29], [3.06, 1.78, 4.16], [4.31, 10.47, 10.27], [2.55, 9.55, 5.2], [8.25, 5.63, 6.86], [9.04, 7.88, 3.99]], "Si": [[3.39, 8.72, 4.08], [5.9, 7.72, 5.35], [6.5, 1.49, 1.9], [1.43, 6.75, 2.48], [2.58, 4.54, 7.4], [6.3, 7.47, 10.55], [0.59, 4.6, 9.32], [7.94, 5.32, 0.95], [1.05, 7.35, 10.57], [9.4, 9.5, 3.96], [1.22, 10.33, 4.68], [2.09, 1.99, 9.14], [0.74, 10.83, 7.46], [9.84, 5.54, 6.74], [4.26, 0.99, 10.98], [0.7, 2.57, 0.68], [6.98, 5.08, 6.0], [9.89, 0.94, 5.37], [10.56, 7.49, 4.59], [10.37, 5.26, 0.84], [3.57, 3.17, 4.82], [2.5, 1.42, 2.67], [1.64, 9.67, 2.06], [10.02, 10.93, 1.28], [5.83, 10.41, 3.77], [3.7, 9.09, 10.91], [9.38, 2.63, 2.4], [7.14, 8.68, 7.93], [5.58, 3.47, 0.14], [9.08, 3.16, 5.35], [7.25, 10.45, 5.75], [3.1, 4.16, 2.04], [6.26, 2.38, 4.69], [5.35, 5.01, 8.65]], "Zr": [[9.35, 9.43, 9.41], [0.86, 7.41, 7.69]]}}, "density": {"method": "The volume that VASP's r²SCAN+rVV10 gave after the learned potential's quench.", "known_error": "It was 4% from the measured density (root mean square) in 45 oxide glasses and dense films.", "g_per_cm3": 2.65}, "thermal_conductivity": {"method": "Calculated by the harmonic theory of Allen and Feldman, in r²SCAN+rVV10 without spin, by our plane-wave PAW DFT code. That relaxed the cell's atoms again at its volume, to 0.003 eV/Å, and found its force constants by perturbation theory, at 500 eV and Γ. They were interpolated to 4×4×4 wavevectors, with the long-ranged forces of the Born charges. A mode's diffusivity sums its couplings to the others by the heat flux, and we gave that sum's delta function a Gaussian's standard deviation of 1.6 meV, which is four spacings of the lower half of the modes. The modes have Bose–Einstein statistics, and the structure is frozen at every temperature. Anharmonicity, the long free paths of sound waves, any electrons' heat and a film's interfaces are left out.", "known_error": "It usually reads low, and it failed its check on films. For about 55 bulk oxide glasses at room temperature, it gave a median 0.8 of the measured value, and 0.65 to 1.1 for eight in ten. About a quarter of those were measured as diffusivities, which we multiplied by our own heat capacities. For 19 oxide and nitride films the median was 0.8 too, but that range was 0.5 to 1.6, and it predicted the changes between one laboratory's films no better than assuming none. In–Zn and In–Ga–Zn oxides read 0.45 to 0.75, and no oxide of Hf or Zr could be checked. Other temperatures are nearly unchecked, and the cold values can be much lower still, as Si₃N₄'s was at 100 K.", "at_300_k_w_per_m_k": 0.925, "along_x_y_and_z_at_300_k_w_per_m_k": [0.93, 0.981, 0.864], "by_temperature_w_per_m_k": {"100 K": 0.414, "150 K": 0.604, "200 K": 0.742, "250 K": 0.846, "300 K": 0.925, "400 K": 1.03, "500 K": 1.1, "600 K": 1.15}}, "dielectric_response": {"method": "Perturbation theory in r²SCAN+rVV10 by our DFT code, on a shifted 2×2×2 mesh, with the ions' part from the harmonic modes at Γ. One soft mode can dominate that part in a cell.", "known_error": "These weren't themselves checked against measurements. In 356 oxide cells both constants were a median 2% above those of a method in VASP, whose static constant erred by about 25% against measured oxides. That one was 1.6 to 1.8 times too high for five of nine films with much La or Zr, and only 0.4 to 0.6 of the four highest measured constants, those of Nb₂O₅, SrTa₂O₆, LaLuO₃ and a bismuth borate.", "electronic_dielectric_constant": 2.74, "static_dielectric_constant": 5.34, "mean_born_charges_e": {"N": -2.1, "O": -1.78, "Si": 3.22, "Zr": 4.22}}, "run_times": ["r²SCAN+rVV10 relaxation, perturbation theory with a field and Allen–Feldman sums in our DFT code (99 atoms): 598 s on 16 vCPUs (AMD EPYC)."]}